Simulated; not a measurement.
{"film": "amorphous Ga–Zn oxide (Ga:Zn = 1:2)", "defect": "one added H", "method": "Plane-wave PAW DFT in VASP 6.6.1, with the potentials In_d, Ga_d_GW, Zn, O and H, at 450 eV, in a periodic amorphous cell of about 72 metal atoms, made self-consistent at the one k-point (¼, ¼, ¼). Each run begins with a rough one in PBEsol, which in a charged cell gives a BRMIX warning, as it starts from neutral atoms. Every run is a single point at a structure that r²SCAN relaxed in our DFT code, in a cell that a learned potential had quenched. A defect's structure is a minimum from a search about one site. It needn't be the lowest there, nor its charge the stable one. The cell has one defect for about 100 O, and a uniform background cancels any charge. Its O are matched to the perfect film's by the least movement, which also names any vacant site, and a distance from the defect is from the nearest of that site and its H. r²SCAN and LAK are meta-GGAs, and HSE06 is a screened hybrid. A shift is a core electron's binding energy, as XPS sees it, less its element's mean in the perfect cell. An initial-state shift has no hole, and is that of the depth of r²SCAN's 1s level, for the metals too. A shift with the hole comes from the cost in total energy of taking an electron from one atom's O 1s, In 3d, Ga 2p or Zn 2p shell and out of the cell, while the valence electrons relax, without spin, and the atoms and the other core electrons are held. That cost less the 1s level's depth is set against its mean over eight O, or two atoms of that metal, drawn at random from the perfect cell, and the difference is added to the initial-state shift. A defect's cell is aligned with the perfect one on the levels of the half of the atoms that lie furthest from the defect. The atoms described are any hydroxyl's O, the nearest metal to any H on metal and, where electrons are trapped, the nearby metal or pair of metals whose spheres gain most s electrons in r²SCAN. Beside an H, those must also match the metals that hold the electrons in our DFT code. If that leaves no O or no metal, the most changed one is added, which is that within 4 Å whose 1s level the defect moves most, up or down. In, Ga and Zn count as bonded to O within 2.65, 2.35 and 2.5 Å, and to H within 2.45, 2.2 and 2.25, and H to O within 1.3.", "film's_making": "The film is modelled by 7 cubic, periodic and stoichiometric cells of 156 atoms, with no surface and no hydrogen of their own. A learned potential cooled each from a melt, at 30 K/ps from 1,900 to 700 K, at no pressure. Most compositions were cooled more slowly, but those like this one then tend to crystallise. 1 more of this film's cells was dropped for beginning to crystallise. r²SCAN relaxed the cells to zero pressure, though a cube keeps a shear stress of about 1 GPa, and aged them: it put a vacancy (neutral, and +2) or a proton at each O, or a hydride beside each metal atom, relaxed, undid that and relaxed again, and kept any form that was over 0.04 eV lower with no O–O or metal–metal bond. A wider search can still find lower ones. A sputtered or ALD film isn't made so, and its structure may differ.", "known_errors": "An initial-state shift can have the wrong sign beside a defect: in our first 450 or so defects, r²SCAN's hole added 0.4 to 1.0 eV at a hydroxyl, and took 0.3 to 1.0 eV from a metal with trapped electrons, 0.2 ± 0.1 from a hydride's metal and 0.1 ± 0.2 from an O beside a vacancy. Beside a charged defect that was alone, with no free carriers, the shifts would be roughly 0.2 eV higher for each positive charge and lower for each negative one, which can be 100% of them, and that isn't added. The few drawn atoms leave the zero of the shifts with a hole unsure by about 0.04 eV, or 8% of a shift of 0.5 eV. In five defects' cells, a cutoff of 600 eV or four k-points moved r²SCAN's shifts by at most 0.01 eV, or 2% of their mean size. Between gases, such shifts were within about 5% of those of PySCF with all electrons, though each metal had only two or three gases. No larger cell was tried, and no second code has repeated a film.", "lab_check": "Against hydroxyls' measured O 1s shifts in eight crystalline hydroxides and oxyhydroxides, r²SCAN's were 14% (0.16 eV) off on average, mostly too small, which passes our bar of 25%. LAK's and HSE06's were 12% off. In amorphous InGaZnO₄, ZnGa₂O₄ and ZnAl₂O₄, seven separations of O 1s from a metal's line, less the same in that metal's own oxide, were 92% (0.23 eV) off in r²SCAN, which misses that bar, though the sources themselves scatter by 0.1 to 0.3 eV. The shifts of metal–metal bonds in GaSe and InSe had the right sign and were 33% too small, but are too few for a test. No shift at a vacancy or a hydride was checked.", "series": "XPS shifts: added H atoms in amorphous Ga–Zn oxide (Ga:Zn = 1:2)", "cell": {"name": "cell 5, site 113", "atoms_with_no_defect": "Ga24 Zn48 O84", "side_Å": 12.67, "film's_density_g/cm³": 5.14}, "charge": "−1", "hydrogen_is": "H on metal", "atoms_within_4_Å_of_the_defect_or_described_below,_by_their_numbers_in_this_cell,_xyz_in_Å": "H 156: 0.00 0.00 0.00; Zn 44: -1.04 0.10 1.19; Zn 54: 1.65 0.33 -0.03; O 98: 0.96 -2.16 -0.56; Ga 17: -0.57 1.35 -2.03; O 102: 1.33 1.52 -1.65; O 91: -1.91 1.68 -0.80; Zn 64: 0.69 -2.43 1.33; O 129: -0.27 -1.20 2.60; O 89: 1.98 1.31 1.63; O 155: -0.78 -0.38 -2.79; Zn 49: -0.41 -2.16 -1.94; O 113: -2.76 -0.84 1.13; O 80: -2.00 1.46 2.15; O 148: 3.44 -0.43 -0.13; Ga 22: -3.21 -1.75 -0.32; O 154: -2.18 -2.80 -1.39; Zn 26: 1.38 -0.58 3.59; O 127: 2.32 -1.97 2.58; Zn 37: -2.71 2.89 0.50", "about_this_form": ["This form came from a search for H on metal, which usually isn't the lowest at this charge: in r²SCAN a hydroxyl beside a metal–metal bond is often lower.", "The film doesn't go back once this defect is undone, so its changes include a lasting rearrangement."], "atoms": [{"line": "O 1s of atom 102", "is": "the most changed O within 4 Å", "neighbours_(and_how_many_O_each_metal_has)": "Ga at 1.94 Å (4 O), Zn at 1.99 Å (4 O), Zn at 2.04 Å (3 O), Ga at 2.10 Å (5 O)", "from_the_defect_Å": 2.61, "in_the_perfect_film": "Ga at 1.85 Å (4 O), Zn at 1.93 Å (4 O), Zn at 1.94 Å (4 O)", "moved_from_there_Å": 0.3, "initial-state_shift_in_r²SCAN_eV": 0.47, "of_which_the_change_from_the_perfect_film_eV": 0.73, "shift_with_the_hole_eV": {"r²SCAN": 0.3, "LAK": 0.29, "HSE06": 0.3}}, {"line": "Zn 2p of atom 44", "is": "the nearest metal to an H on metal", "neighbours": "O at 1.92, 1.95 and 2.06 Å; H at 1.59 Å; nearest metal Zn at 2.82 Å", "from_the_defect_Å": 1.59, "in_the_perfect_film": "O at 1.93, 1.95, 1.96 and 2.09 Å; nearest metal Zn at 2.80 Å", "moved_from_there_Å": 0.12, "initial-state_shift_in_r²SCAN_eV": 0.07, "of_which_the_change_from_the_perfect_film_eV": 0.4, "shift_with_the_hole_eV": {"r²SCAN": -0.19, "LAK": -0.21, "HSE06": -0.24}}], "other_atoms_within_4_Å": {"columns": "the atom (and its neighbours), its distance from the defect in Å, its initial-state shift in r²SCAN, and the change in that from the perfect film, in eV", "rows": ["Zn 54 (3 O and 1 H, was 4 O) 1.68 0.16 0.87", "O 98 (Zn3, was Zn4) 2.43 -0.50 -0.58", "Ga 17 (4 O) 2.50 0.04 0.39", "O 91 (GaZn2) 2.67 -0.24 -0.07", "Zn 64 (4 O) 2.85 -0.11 -0.13", "O 129 (GaZn3) 2.88 -0.01 0.21", "O 89 (GaZn2) 2.88 -0.49 0.01", "O 155 (Ga2Zn) 2.92 0.12 0.18", "Zn 49 (4 O) 2.93 -0.34 0.08", "O 113 (GaZn2) 3.10 -0.61 0.07", "O 80 (GaZn3) 3.27 -0.44 -0.20", "O 148 (GaZn2) 3.47 -0.12 0.20", "Ga 22 (4 O) 3.67 -0.06 0.03", "O 154 (GaZn2) 3.81 0.04 -0.17", "Zn 26 (4 O) 3.88 -0.55 0.08", "O 127 (Zn4) 3.99 -0.10 -0.08", "Zn 37 (5 O) 4.00 0.04 0.00"]}, "initial-state_shifts_in_r²SCAN_of_the_cell's_84_O": {"mean_change_from_the_perfect_film_of_the_11_within_4_Å_eV": 0.03, "greatest_eV": {"here": 0.94, "at_the_same_sites_in_the_perfect_film": 0.82}, "number_over_+0.8_eV": {"here": 2, "at_the_same_sites_in_the_perfect_film": 1}}, "rough_addition_to_the_shifts_beside_the_defect_if_it_were_alone,_with_no_background_or_free_carriers,_as_a_point_charge_in_the_film's_calculated_static_permittivity_eV": -0.25, "mean_seconds_for_one_hole_on_16_vCPUs,_with_the_last_two_starting_from_r²SCAN's_orbitals": {"the start in PBEsol": 208, "r²SCAN": 262, "LAK": 278, "HSE06": 2190}, "run_times": ["r²SCAN ground state, with core levels and field gradients, in VASP, 2 runs (156 to 157 atoms): 593 to 606 s each on 16 vCPUs (AMD EPYC, Intel Xeon).", "single points with a core hole in r²SCAN, then LAK, then HSE06, in VASP, 2 runs (157 atoms): 2,663 to 3,219 s each on 16 vCPUs (AMD EPYC, Intel Xeon).", "LAK ground state, with core levels and field gradients, in VASP (157 atoms): 470 s on 16 vCPUs (AMD EPYC).", "HSE06 ground state, with core levels and field gradients, in VASP (157 atoms): 2,670 s on 16 vCPUs (AMD EPYC)."]}